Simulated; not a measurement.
{"film": "amorphous In₂O₃", "defect": "one added H", "method": "Plane-wave PAW DFT in VASP 6.6.1, with the potentials In_d, Ga_d_GW, Zn, O and H, at 450 eV, in a periodic amorphous cell of about 72 metal atoms, made self-consistent at the one k-point (¼, ¼, ¼). Each run begins with a rough one in PBEsol, which in a charged cell gives a BRMIX warning, as it starts from neutral atoms. Every run is a single point at a structure that r²SCAN relaxed in our DFT code, in a cell that a learned potential had quenched. A defect's structure is a minimum from a search about one site. It needn't be the lowest there, nor its charge the stable one. The cell has one defect for about 100 O, and a uniform background cancels any charge. Its O are matched to the perfect film's by the least movement, which also names any vacant site, and a distance from the defect is from the nearest of that site and its H. The O K edge is the absorption of X-rays by one O's 1s electron, in the dipole approximation, as the mean of three polarisations. The cell is made self-consistent, without spin, with a whole 1s electron or half of one taken from that O and from the cell, in the meta-GGA r²SCAN or LAK. With that density held, the empty levels are found at four special k-points. A line's energy is its level, plus the cost in total energy of the whole hole in the same functional, plus one constant for each method, which puts crystalline ZnO's highest peak at 537.6 eV, the median of seven published spectra, which span 1.1 eV. Lines are Gaussians, 1 eV wide at half height, and there are no vibrations or excitations of a second electron. Everything is for 528 to 548 eV. The edge is where the cross-section first reaches 0.25 Mb, the mean energy is weighted by it, and a peak is a maximum that stands out by 3% of the highest. An initial-state shift is the depth of r²SCAN's 1s level with no hole, less the mean in the perfect cell. For that, the levels of the half of the atoms that lie furthest from the defect are aligned with the perfect cell's. The O is the hydroxyl's, or at a vacancy the one within 4 Å whose level the vacancy changes most, up or down. It's compared with the O at the same site of the perfect film. A film's spectrum would be the mean over all its O. The initial-state shifts aren't corrected for the charged defect's periodic images or background. In, Ga and Zn count as bonded to O within 2.65, 2.35 and 2.5 Å, and to H within 2.45, 2.2 and 2.25, and H to O within 1.3.", "film's_making": "The film is modelled by 7 cubic, periodic and stoichiometric cells of 180 atoms, with no surface and no hydrogen of their own. A learned potential cooled each from a melt, at 30 K/ps from 1,900 to 700 K, at no pressure. Most compositions were cooled more slowly, but those like this one then tend to crystallise. 5 more of this film's cells were dropped for beginning to crystallise. r²SCAN relaxed the cells to zero pressure, though a cube keeps a shear stress of about 1 GPa, and aged them: it put a vacancy (neutral, and +2) or a proton at each O, or a hydride beside each metal atom, relaxed, undid that and relaxed again, and kept any form that was over 0.04 eV lower with no O–O or metal–metal bond. A wider search can still find lower ones. A sputtered or ALD film isn't made so, and its structure may differ.", "known_errors": "At three sites in r²SCAN with a whole hole, a 3×3×3 mesh in place of the four k-points changed the cross-section by 1% on average, and moved the edge and peaks by at most 0.1 eV, though a faint peak can come or go. No larger cell was tried, and no second code has repeated a spectrum.", "lab_check": "Six measured peaks of crystalline β-Ga₂O₃, In₂O₃ and Mg(OH)₂ were compared with our nearest ones. On the scale that we had fixed beforehand, from the highest peaks of ZnO and MgO, r²SCAN's with a whole hole were 1.0 eV off on average, or 30% of the peaks' spacing, which misses our bar of 15%. That matched different peaks of MgO, so after seeing the spectra we set the scale here on ZnO alone. On it the miss is 0.5 eV (15%) with a whole hole in either functional, which is no fresh test. Half a hole does as well on the oxides, but gives no separate first peak in the hydroxide. The heights weren't checked, and we found no measured spectrum of a film like these or of a defect.", "series": "O K edges: added H atoms in amorphous In₂O₃", "cell": {"name": "cell 6, site 78", "atoms_with_no_defect": "In72 O108", "side_Å": 13.45, "film's_density_g/cm³": 6.77}, "charge": "+1", "hydrogen_is": "a hydroxyl", "atoms_within_4_Å_of_the_defect_or_described_below,_by_their_numbers_in_this_cell,_xyz_in_Å": "H 180: 0.00 0.00 0.00; O 123: -0.32 0.82 0.47; O 86: 0.43 -1.64 -0.36; In 33: 0.71 0.69 2.35; In 58: -1.59 -1.91 0.66; O 109: -1.48 -0.11 -2.15; In 54: -2.25 1.17 -0.62; O 88: 1.38 1.18 -1.89; In 37: 2.14 -0.69 -1.43; O 78: -0.32 -1.41 2.27; In 35: 0.67 2.67 -0.40; O 97: -3.08 -0.48 0.61; In 41: 1.57 -2.41 1.40; O 108: 2.01 2.23 1.27; In 15: -0.28 -2.56 -2.24; O 161: 2.41 -0.60 2.36; O 134: -1.17 3.06 -1.19; In 0: 0.05 0.54 -3.58; O 74: 1.16 -1.36 -3.21; O 145: 3.18 -1.86 -0.03; O 113: -2.14 -2.81 -1.23; O 174: -2.98 2.26 1.08", "O": "atom 123", "is": "a hydroxyl's O", "neighbours_(and_how_many_O_each_metal_has)": "In at 2.15 Å (6 O), In at 2.25 Å (6 O), In at 2.27 Å (6 O); H at 0.992 Å", "from_the_defect_Å": 0.99, "in_the_perfect_film": "In at 2.05 Å (6 O), In at 2.13 Å (6 O), In at 2.14 Å (6 O)", "moved_from_there_Å": 0.1, "initial-state_shift_in_r²SCAN_eV": 1.2, "of_which_the_change_from_the_perfect_film_eV": 1.63, "absorption_in_the_perfect_film": {"cross-section_in_Mb_at_every_0.5_eV_from_528_eV": {"r²SCAN, whole hole": "0.00 0.00 0.00 0.01 0.02 0.06 0.13 0.30 0.57 0.81 0.84 0.79 0.69 0.53 0.46 0.58 0.72 0.86 0.92 0.82 0.71 0.69 0.71 0.67 0.57 0.50 0.44 0.41 0.41 0.40 0.37 0.36 0.34 0.31 0.28 0.27 0.25 0.24 0.25 0.28 0.31", "r²SCAN, half a hole": "0.00 0.00 0.01 0.02 0.05 0.10 0.19 0.36 0.58 0.76 0.85 0.85 0.72 0.54 0.56 0.66 0.80 0.97 1.00 0.89 0.87 0.95 0.97 0.86 0.74 0.66 0.58 0.55 0.53 0.49 0.48 0.46 0.41 0.36 0.34 0.31 0.28 0.28 0.30 0.33 0.34", "LAK, whole hole": "0.00 0.00 0.00 0.01 0.03 0.06 0.14 0.30 0.56 0.77 0.79 0.75 0.69 0.55 0.48 0.57 0.69 0.82 0.90 0.81 0.68 0.66 0.69 0.67 0.57 0.49 0.44 0.41 0.41 0.40 0.36 0.34 0.33 0.30 0.28 0.26 0.25 0.24 0.25 0.28 0.31"}, "peaks_in_eV_(and_Mb)": {"r²SCAN, whole hole": "532.8 (0.85), 536.9 (0.92)", "r²SCAN, half a hole": "533.3 (0.86), 536.8 (1.01), 538.8 (0.98)", "LAK, whole hole": "532.8 (0.81), 537.0 (0.90), 539.1 (0.70)"}, "edge_eV": {"r²SCAN, whole hole": 531.39, "r²SCAN, half a hole": 531.2, "LAK, whole hole": 531.38}, "mean_energy_eV": {"r²SCAN, whole hole": 538.14, "r²SCAN, half a hole": 538.34, "LAK, whole hole": 538.15}}, "absorption_with_the_defect": {"cross-section_in_Mb_at_every_0.5_eV_from_528_eV": {"r²SCAN, whole hole": "0.00 0.00 0.00 0.00 0.00 0.00 0.00 0.00 0.02 0.04 0.10 0.23 0.46 0.70 0.75 0.70 0.69 0.78 0.89 0.96 1.20 1.48 1.51 1.18 0.90 0.79 0.78 0.75 0.62 0.47 0.37 0.33 0.33 0.33 0.31 0.29 0.29 0.27 0.24 0.24 0.24", "r²SCAN, half a hole": "0.00 0.00 0.00 0.00 0.00 0.00 0.00 0.01 0.03 0.06 0.13 0.25 0.45 0.63 0.69 0.66 0.57 0.49 0.54 0.71 0.90 1.17 1.33 1.32 1.29 1.29 1.33 1.30 1.11 0.81 0.58 0.49 0.46 0.42 0.40 0.39 0.36 0.31 0.29 0.28 0.28", "LAK, whole hole": "0.00 0.00 0.00 0.00 0.00 0.00 0.00 0.00 0.01 0.04 0.09 0.19 0.39 0.63 0.74 0.70 0.71 0.81 0.95 0.96 1.12 1.38 1.50 1.24 0.90 0.73 0.72 0.73 0.65 0.50 0.38 0.33 0.33 0.33 0.31 0.29 0.29 0.28 0.25 0.23 0.23"}, "peaks_in_eV_(and_Mb)": {"r²SCAN, whole hole": "534.8 (0.76), 538.8 (1.55)", "r²SCAN, half a hole": "535.0 (0.69), 539.1 (1.34), 541.1 (1.34)", "LAK, whole hole": "535.0 (0.74), 538.9 (1.50)"}, "edge_eV": {"r²SCAN, whole hole": 533.56, "r²SCAN, half a hole": 533.5, "LAK, whole hole": 533.68}, "mean_energy_eV": {"r²SCAN, whole hole": 539.34, "r²SCAN, half a hole": 540.01, "LAK, whole hole": 539.4}}, "change_from_the_perfect_film_eV": {"edge": {"r²SCAN, whole hole": 2.17, "r²SCAN, half a hole": 2.3, "LAK, whole hole": 2.3}, "mean energy": {"r²SCAN, whole hole": 1.2, "r²SCAN, half a hole": 1.67, "LAK, whole hole": 1.25}}, "run_times": ["r²SCAN ground state, with core levels and field gradients, in VASP, 2 runs (180 to 181 atoms): 550 to 690 s each on 16 vCPUs (AMD EPYC, Intel Xeon).", "r²SCAN single point with a core hole, and its absorption at that density, in VASP, 2 runs (180 to 181 atoms): 2,765 to 2,772 s each on 16 vCPUs (AMD EPYC, Intel Xeon).", "r²SCAN single point with half a core hole, and its absorption at that density, in VASP, 2 runs (180 to 181 atoms): 2,399 to 3,979 s each on 16 vCPUs (AMD EPYC).", "LAK single point with a core hole, and its absorption at that density, in VASP, 2 runs (180 to 181 atoms): 1,692 to 2,183 s each on 16 vCPUs (AMD EPYC).", "LAK ground state, with core levels and field gradients, in VASP, 2 runs (180 to 181 atoms): 957 to 1,009 s each on 16 vCPUs (AMD EPYC)."]}